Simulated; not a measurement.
{"material": "amorphous In₄₂Zn₃₅Ga₂₃ oxide", "family": "amorphous oxide semiconductors", "design": {"base": "In", "second": "Zn", "second_percent": 35, "third": "Ga", "third_percent": 23, "fourth": null, "fourth_percent": 0}, "nominal_atomic_percent": {"Ga": 9.89, "In": 18.06, "O": 56.99, "Zn": 15.05}, "method": "One cell of this glass, which learned potentials quenched from the melt and DFT then relaxed. One cell's values scatter about the glass's. Springs kept the hot anions from pairing. So fast a quench leaves more disorder than a real glass has, and the composition may really crystallise or unmix. VASP then calculated the cells in r²SCAN+rVV10 at one k-point, without spin. A cell counts as relaxed if no force is over 0.15 eV/Å. A learned potential proposes how the ions follow a strain or a field, and directions in which it slides are pinned. That can leave one cell's modulus a fifth too high. The moduli are Voigt's averages, an upper bound. Neighbours are counted within 1.32 times the cation's usual distance to its three nearest anions, and their means are over the cations. The mean bond length averages each kind of bond's median. The formation energy is from the elements' crystals and molecules, whose runs had their own cutoff and k-meshes, with no correction. The electrons' responses are plain r²SCAN's. ε∞ is from our DFT code, by perturbation theory on a 3×3×3 mesh, with the cells as VASP had relaxed them. The ions' part of κ is VASP's, with Born charges from a finite field at one k-point. The spectrum is VASP's, of independent electrons on a 3×3×3 mesh, with the empty bands raised by HSE06's shift. Tauc's line is fitted where α is 30,000 to 200,000 per cm, and no gap is given where it ends well below the cells' lowest transitions. The index is at 633 nm, from our DFT code's ε∞, with that spectrum's dispersion.", "check_against_measurements": {"summary": "Against measurements on dense films and bulk glasses of oxides and oxynitrides, this method's mean error, and its root-mean-square error in a change, were: density 1% low and 5% (45 cases); Young's modulus 18% low and 21% (29 cases); index 1% high and 3% (34 cases); dielectric constant κ 3% low and 37% (76 cases); Tauc gap 13% low and 23% (31 cases, and 1 with no value). Over amorphous materials of all sorts, they were 1% high and 2% for 50 bond lengths, and 1% high and 13% for 53 coordination numbers. No formation energy or thermal conductivity was compared. Those cases had ε∞ from VASP's finite field at one k-point, so the index and κ with our DFT code's ε∞ haven't been compared with measurements.", "properties": {"density": {"bar": "met", "least_change_taken_as_resolved": "12%"}, "Young's modulus": {"bar": "missed, with an error in a change of 21% (23% among films), against a bar of 11% and 64% for predicting no change", "least_change_taken_as_resolved": "26%"}, "refractive index": {"bar": "missed, with an error in a change of 4.1% among films, against a bar of 3.5% and 19% for predicting no change", "least_change_taken_as_resolved": "7%"}, "dielectric constant κ": {"bar": "missed, with an error in a change of 37% (45% among films), against a bar of 15% and 90% for predicting no change", "least_change_taken_as_resolved": "57%"}, "mean bond length": {"bar": "missed, with an error in a change of 2.7% among films, against a bar of 2% and 22% for predicting no change", "least_change_taken_as_resolved": "4%"}, "mean coordination number": {"bar": "missed, with an error in a change of 13% (15% among films), against a bar of 10% and 69% for predicting no change", "least_change_taken_as_resolved": "17%"}}}, "atoms_in_the_cell": {"Ga": 10, "In": 18, "O": 57, "Zn": 15}, "density_g_per_cm3": 6.144, "mean_coordination": 4.814, "mean_bond_length_angstrom": 2.044, "formation_energy_ev_per_atom": -1.751, "static_dielectric_constant": 20.334, "refractive_index": 2.133, "electronic_dielectric_constant": 4.281, "hse06_gap_between_levels_at_gamma_ev": 2.273, "failures": ["It gave no elastic constants. They came out unstable, which this method's noise can cause."], "structure_from_the_learned_potential": {"cubic_cell_side_angstrom": 10.822, "positions_angstrom": {"Ga": [[6.598, 3.522, 4.323], [6.138, 1.105, 6.533], [0.982, 2.487, 0.627], [0.7, 4.363, 8.615], [7.064, 2.507, 1.679], [5.846, 4.308, 8.58], [5.803, 7.95, 10.179], [5.281, 6.108, 5.607], [4.453, 8.531, 2.067], [1.009, 5.942, 2.141]], "In": [[0.553, 7.409, 9.831], [10.49, 9.317, 7.147], [2.818, 9.19, 5.414], [9.18, 7.546, 1.652], [1.387, 1.39, 3.732], [3.701, 0.897, 0.755], [3.021, 6.428, 7.893], [6.143, 5.358, 0.937], [0.592, 3.634, 5.915], [3.675, 3.763, 3.111], [8.105, 9.761, 9.436], [7.228, 9.26, 4.493], [8.51, 6.291, 5.116], [2.656, 0.994, 7.359], [8.786, 1.167, 4.782], [7.069, 10.418, 1.529], [9.268, 4.798, 10.805], [5.592, 8.783, 7.329]], "O": [[8.959, 0.764, 8.926], [1.063, 6.422, 3.889], [4.445, 7.845, 8.913], [8.335, 1.274, 0.903], [0.014, 3.472, 10.238], [0.435, 10.34, 2.892], [6.231, 9.734, 10.527], [10.093, 5.881, 9.27], [4.442, 5.574, 4.044], [10.178, 3.517, 7.603], [8.874, 9.396, 0.775], [4.971, 4.911, 10.08], [2.032, 3.039, 7.568], [2.678, 0.443, 5.142], [2.594, 5.112, 1.77], [5.075, 7.206, 0.9], [0.638, 0.692, 0.258], [9.816, 4.69, 4.865], [4.569, 1.865, 7.141], [7.464, 2.322, 5.983], [6.471, 7.674, 5.748], [3.776, 9.858, 7.133], [9.885, 8.73, 9.027], [6.856, 5.098, 5.188], [4.97, 2.8, 4.653], [5.709, 1.232, 1.423], [6.43, 2.535, 8.857], [0.883, 0.071, 7.79], [3.718, 7.275, 6.03], [8.363, 10.633, 3.264], [6.51, 10.625, 7.846], [6.03, 9.078, 2.766], [3.261, 1.58, 2.724], [3.336, 9.618, 1.019], [4.68, 5.001, 7.164], [2.763, 2.726, 0.264], [7.507, 4.983, 8.169], [0.332, 2.654, 2.34], [1.306, 5.494, 6.94], [1.968, 5.522, 9.54], [8.84, 7.838, 3.696], [3.574, 0.395, 9.503], [1.782, 8.167, 8.42], [3.114, 8.436, 3.378], [7.859, 6.467, 0.479], [7.569, 3.709, 0.306], [0.617, 7.601, 1.152], [5.895, 0.011, 5.058], [8.019, 2.81, 3.331], [10.058, 5.398, 1.873], [7.104, 7.925, 8.773], [9.012, 10.026, 5.723], [5.816, 3.909, 2.372], [2.307, 3.383, 4.717], [10.661, 1.852, 5.031], [9.525, 7.217, 6.634], [0.794, 8.679, 5.487]], "Zn": [[10.201, 9.331, 4.191], [4.414, 0.936, 4.198], [9.956, 0.18, 1.438], [8.0, 2.064, 9.905], [2.902, 6.587, 4.158], [9.85, 3.792, 3.176], [8.356, 3.518, 7.269], [3.159, 4.579, 10.74], [8.552, 6.676, 8.277], [3.113, 9.402, 9.04], [5.295, 0.991, 8.996], [1.696, 9.196, 1.996], [0.441, 6.697, 5.738], [3.66, 3.453, 6.266], [10.816, 0.745, 9.298]]}}, "structure_relaxed_by_dft": {"cubic_cell_side_angstrom": 10.797, "positions_angstrom": {"Ga": [[6.598, 3.482, 4.341], [6.128, 1.116, 6.538], [0.986, 2.488, 0.641], [0.713, 4.34, 8.597], [7.037, 2.497, 1.663], [5.836, 4.294, 8.542], [5.8, 7.906, 10.161], [5.261, 6.095, 5.569], [4.428, 8.501, 2.063], [0.986, 5.927, 2.134]], "In": [[0.568, 7.395, 9.805], [10.47, 9.319, 7.138], [2.824, 9.18, 5.417], [9.148, 7.527, 1.638], [1.386, 1.38, 3.739], [3.67, 0.877, 0.752], [3.028, 6.413, 7.878], [6.116, 5.336, 0.939], [0.582, 3.632, 5.9], [3.669, 3.746, 3.093], [8.094, 9.739, 9.422], [7.219, 9.239, 4.48], [8.486, 6.281, 5.113], [2.669, 0.998, 7.378], [8.771, 1.163, 4.766], [7.05, 10.389, 1.519], [9.227, 4.792, 10.748], [5.599, 8.764, 7.319]], "O": [[8.957, 0.749, 8.895], [1.019, 6.417, 3.885], [4.437, 7.805, 8.89], [8.323, 1.27, 0.886], [0.0, 3.448, 10.216], [0.432, 10.322, 2.895], [6.202, 9.706, 10.501], [10.087, 5.867, 9.241], [4.417, 5.573, 3.999], [10.156, 3.484, 7.591], [8.853, 9.374, 0.766], [4.962, 4.903, 10.044], [2.027, 3.038, 7.574], [2.674, 0.455, 5.158], [2.566, 5.082, 1.77], [5.04, 7.164, 0.904], [0.669, 0.682, 0.272], [9.758, 4.656, 4.87], [4.562, 1.883, 7.142], [7.444, 2.337, 5.95], [6.461, 7.655, 5.726], [3.793, 9.838, 7.13], [9.857, 8.69, 9.001], [6.837, 5.091, 5.151], [4.947, 2.788, 4.644], [5.685, 1.217, 1.395], [6.446, 2.525, 8.81], [0.897, 0.078, 7.789], [3.702, 7.256, 6.001], [8.341, 10.614, 3.242], [6.516, 10.605, 7.842], [6.014, 9.047, 2.761], [3.25, 1.551, 2.719], [3.311, 9.574, 0.988], [4.671, 4.994, 7.134], [2.774, 2.727, 0.281], [7.501, 4.993, 8.151], [0.326, 2.646, 2.351], [1.314, 5.481, 6.924], [1.966, 5.523, 9.528], [8.815, 7.816, 3.682], [3.567, 0.404, 9.481], [1.782, 8.152, 8.379], [3.091, 8.432, 3.381], [7.808, 6.474, 0.452], [7.538, 3.709, 0.296], [0.608, 7.586, 1.149], [5.891, 0.01, 5.055], [8.004, 2.784, 3.311], [10.002, 5.381, 1.855], [7.094, 7.911, 8.743], [8.987, 10.005, 5.711], [5.787, 3.883, 2.361], [2.29, 3.385, 4.696], [10.642, 1.834, 5.041], [9.509, 7.22, 6.609], [0.804, 8.678, 5.487]], "Zn": [[10.191, 9.294, 4.185], [4.402, 0.923, 4.201], [9.936, 0.185, 1.446], [8.01, 2.064, 9.873], [2.864, 6.574, 4.153], [9.807, 3.788, 3.163], [8.342, 3.537, 7.23], [3.16, 4.578, 10.714], [8.555, 6.686, 8.26], [3.117, 9.372, 9.041], [5.311, 0.975, 9.01], [1.678, 9.168, 1.987], [0.451, 6.706, 5.75], [3.643, 3.449, 6.242], [0.009, 0.789, 9.283]]}}, "run_times": ["r²SCAN response to a field in our DFT code, 4 runs (100 atoms): 27 to 28 s each on one H100."]}